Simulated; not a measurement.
{"formula": "Sn2Se3S", "space_group": "Pm", "property": "orbital make-up of the electronic states", "method": {"name": "r²SCAN+rVV10, with Löwdin's projections of the states", "program": "our DFT code", "known_error": "In our tests on 61 crystals, our DFT code and VASP agreed within 0.05 eV on a centre and 1 point on a share nine times in ten, but another choice of orbitals often changes a share by 10 to 60% of itself, and typically moves a centre by 0.1 eV, or by 0.3 for an early metal's d and 0.7 for a metal's p."}, "notes": ["Our DFT code projects the states on free atoms' orbitals, made orthogonal by Löwdin's method, and our own script averages over energy, so counts and shares are approximate.", "A shell's centre is the mean energy of the middle 80% of its filled states, over all its element's atoms, and its marks are the means around their 10% and 90% points. Its count includes its share of the bonds, so a formally empty shell has one too.", "Energies are from the valence-band top, and states are counted down to −17 eV. A shell may have gaps between its marks, so its centre is a mean and needn't be a level. Weight in a distant band can pull a mark far out, and the centre too.", "The shares of the highest filled and the lowest empty state are means over any states that are degenerate with them. Those within 0.3 eV can differ, since a flatter band nearby can outweigh that state.", "The rest of the states lies in shells that aren't named, such as most elements' outer s, or in no orbital, as between the atoms.", "These states are calculated without spin–orbit coupling, which would split Se 4p and Sn 5p."], "caution": "The crystal's structure or ground state is in some doubt; see the notes after the results.", "structure": {"cell": {"a": 6.179, "b": 3.786, "c": 6.551, "beta": 89.97}, "sites": [["Sn", "1a", 0, 0, 0], ["Sn", "1b", 0.0035, 0.5, 0.4957], ["Se", "1a", 0.2595, 0, 0.3298], ["Se", "1a", 0.7449, 0, 0.6635], ["Se", "1b", 0.2568, 0.5, 0.8321], ["S", "1b", 0.7692, 0.5, 0.1662]], "relaxed_in": "r²SCAN+rVV10", "starting_structure": "a calculated one from the Open Quantum Materials Database"}, "values": {"filled_shells": {"Sn 5s": {"electrons_per_atom": 1.2, "centre_eV": -7.51, "lower_mark_eV": -13.4, "upper_mark_eV": -5.4}, "Sn 5p": {"electrons_per_atom": 2.1, "centre_eV": null, "lower_mark_eV": null, "upper_mark_eV": -1.7}, "Se 4p": {"electrons_per_atom": 4.4, "centre_eV": -1.98, "lower_mark_eV": -5.3, "upper_mark_eV": -0.4}, "S 3p": {"electrons_per_atom": 4.6, "centre_eV": -2.28, "lower_mark_eV": -5.5, "upper_mark_eV": -0.5}}, "shares_within_0.3_eV_of_the_valence_band_top_percent": {"Se 4p": 84, "S 3p": 12, "Sn 5p": 1, "the rest": 2}, "shares_within_0.3_eV_of_the_conduction_band_bottom_percent": {"Se 4p": 43, "Sn 5s": 36, "S 3p": 12, "Sn 5p": 2, "the rest": 7}, "shares_of_the_highest_filled_state_percent": {"Se 4p": 98, "the rest": 2}, "shares_of_the_lowest_empty_state_percent": {"Se 4p": 47, "Sn 5s": 37, "S 3p": 8, "Sn 5p": 1, "the rest": 7}}, "ground_state": {"method": "r²SCAN+rVV10", "program": "our DFT code", "energy_above_hull_meV_per_atom": 6, "magnetic_order": "none"}, "notes_on_the_results": {"notes": ["Part of Sn 5p lies far down, among the s bands, which pull its lower mark down to −12.9 eV, and can pull its centre too, which comes out at −5.26 eV, so neither is given as a value.", "The remaining notes are on the crystal's structure and ground state.", "At its size, the gap in r²SCAN+rVV10 is typically 20 to 40% too narrow, by our tests, and can be under half the real one."]}, "run_times": {"this_property": ["Our DFT code, r²SCAN+rVV10 single point with density of states (6 atoms, 112 k-points, 1,215-point k-mesh for the density of states): 24 s on 16 vCPUs (AMD EPYC)."]}}